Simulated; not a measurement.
{"material": "amorphous Si₇₈La₂₂ oxynitride with 47% N", "nominal_atomic_percent": {"La": 8.69, "N": 28.43, "O": 32.05, "Si": 30.83}, "how_its_cells_were_made": "The learned potential PET-MAD-S 1.6 cooled 6 melts of about 101 atoms (starting temperature 3800 to 4100 K) at 84 to 90 K/ps, with its pressure corrected to DFT's, to 45% of their starting temperature, and then to 300 K in a few ps. VASP, in r²SCAN+rVV10 without spin, then relaxed each glass's atoms and volume at 0 K. Springs kept the hot anions from pairing. So fast a quench leaves more disorder than a real glass has, and the composition may really crystallise or unmix.", "cells": 6, "density": {"method": "The volume that VASP's r²SCAN+rVV10 gave after the learned potential's quench.", "known_error": "It was 4% from the measured density (root mean square) in 45 oxide glasses and dense films.", "g_per_cm3": 3.76}, "thermal_conductivity": {"method": "Calculated by the harmonic theory of Allen and Feldman, in r²SCAN+rVV10 without spin, by our plane-wave PAW DFT code. That relaxed each cell's atoms again at its volume, to 0.003 eV/Å, and found its force constants by perturbation theory, at 500 eV and Γ. They were interpolated to 4×4×4 wavevectors, with the long-ranged forces of the Born charges. A mode's diffusivity sums its couplings to the others by the heat flux, and we gave that sum's delta function a Gaussian's standard deviation of 1.4 to 1.5 meV, which is four spacings of the lower half of the modes. The modes have Bose–Einstein statistics, and the structure is frozen at every temperature. Anharmonicity, the long free paths of sound waves, any electrons' heat and a film's interfaces are left out.", "known_error": "It usually reads low, and it failed its check on films. For about 55 bulk oxide glasses at room temperature, it gave a median 0.8 of the measured value, and 0.65 to 1.1 for eight in ten. About a quarter of those were measured as diffusivities, which we multiplied by our own heat capacities. For 19 oxide and nitride films the median was 0.8 too, but that range was 0.5 to 1.6, and it predicted the changes between one laboratory's films no better than assuming none. In–Zn and In–Ga–Zn oxides read 0.45 to 0.75, and no oxide of Hf or Zr could be checked. Other temperatures are nearly unchecked, and the cold values can be much lower still, as Si₃N₄'s was at 100 K.", "numerical_tests": "In tests on three to fourteen oxide cells each, other k-points, a higher cutoff or HSE06 moved the value at 300 K by under 2%. Twice the atoms moved Al₂O₃'s by 2%, and SiO₂'s by −1 ± 8%. VASP's force constants, with our own sum, agreed within 3% in two cells.", "at_300_k_w_per_m_k": 0.806, "its_standard_error_over_the_cells": 0.02, "by_cell_at_300_k_w_per_m_k": {"1": 0.826, "2": 0.76, "3": 0.876, "4": 0.81, "5": 0.751, "6": 0.814}, "thermal_diffusivity_at_300_k_mm2_per_s": 0.415, "by_temperature_w_per_m_k": {"100 K": 0.343, "150 K": 0.511, "200 K": 0.638, "250 K": 0.734, "300 K": 0.806, "400 K": 0.905, "500 K": 0.965, "600 K": 1.0}}, "minimum_thermal_conductivity": {"method": "Cahill and Pohl's formula, for comparison, with the speeds of sound from Voigt's averages of VASP's r²SCAN+rVV10 elastic constants. For those a learned potential proposed how the ions follow a strain.", "known_error": "For about 75 oxides and nitrides, the value at 300 K was a median 1.0 times the measured one, and 0.7 to 1.6 for eight in ten. Such cells' Young's moduli average about a fifth under the measured ones, so the speeds are probably a tenth low.", "longitudinal_and_transverse_speeds_km_per_s": [6.36, 3.51], "at_300_k_w_per_m_k": 1.1, "at_high_temperature_w_per_m_k": 1.3}, "thermodynamics": {"method": "Our harmonic sums over the same r²SCAN+rVV10 modes of our DFT code, at constant volume.", "known_error": "They weren't checked against measurements. They leave out anharmonicity, expansion, the glass transition and the configurational entropy.", "heat_capacity_j_per_g_k": {"100 K": 0.182, "150 K": 0.287, "200 K": 0.377, "250 K": 0.453, "300 K": 0.517, "400 K": 0.61, "500 K": 0.672, "600 K": 0.713}, "vibrational_entropy_at_300_k_j_per_k_and_mole_of_atoms": 14.6, "zero_point_energy_mev_per_atom": 96.9}, "vibrations": {"method": "Our sums over the same harmonic r²SCAN+rVV10 modes and Allen–Feldman diffusivities of our DFT code, with the cells pooled. A participation ratio is 1 where all atoms share a mode's energy equally.", "known_error": "They weren't checked against measurements. In four cells of various glasses, VASP's wavenumbers agreed within about 5 cm⁻¹ (root mean square). So small a cell describes the lowest band poorly, and overstates a localised mode's participation ratio.", "columns": ["per cent of the modes", "their mean diffusivity in mm²/s", "per cent of the conductivity at 300 K", "their mean participation ratio at Γ", "per cent of the infrared intensity at Γ, by the Born charges of every cell"], "by_wavenumber_per_cm": {"0 to 100": [6.4, 0.578, 14.2, 0.11, 0.7], "100 to 200": [11.7, 0.491, 21.4, 0.32, 3.0], "200 to 300": [12.3, 0.469, 19.9, 0.44, 2.9], "300 to 400": [12.6, 0.444, 17.4, 0.45, 4.5], "400 to 500": [11.9, 0.404, 13.0, 0.44, 8.8], "500 to 600": [7.5, 0.316, 5.4, 0.39, 5.7], "600 to 700": [6.4, 0.232, 2.7, 0.3, 5.5], "700 to 800": [7.0, 0.195, 2.0, 0.25, 10.4], "800 to 900": [6.9, 0.184, 1.4, 0.19, 19.8], "900 to 1000": [7.6, 0.194, 1.3, 0.18, 20.1], "1000 to 1100": [6.0, 0.232, 0.9, 0.15, 12.4], "1100 to 1200": [3.0, 0.171, 0.3, 0.07, 5.0], "1200 to 1300": [0.5, 0.025, 0.0, 0.02, 1.1], "1300 to 1400": [0.1, 0.046, 0.0, 0.01, 0.2]}}, "dielectric_response": {"method": "Perturbation theory in r²SCAN+rVV10 by our DFT code, on a shifted 2×2×2 mesh, with the ions' part from the harmonic modes at Γ. One soft mode can dominate that part in a cell, so these are medians over every cell.", "known_error": "These weren't themselves checked against measurements. In 356 oxide cells both constants were a median 2% above those of a method in VASP, whose static constant erred by about 25% against measured oxides. That one was 1.6 to 1.8 times too high for five of nine films with much La or Zr, and only 0.4 to 0.6 of the four highest measured constants, those of Nb₂O₅, SrTa₂O₆, LaLuO₃ and a bismuth borate.", "electronic_dielectric_constant": 3.54, "static_dielectric_constant": 10.9, "mean_born_charges_e": {"La": 4.0, "N": -2.38, "O": -2.05, "Si": 3.19}}, "run_times": ["r²SCAN+rVV10 relaxation, perturbation theory with a field and Allen–Feldman sums in our DFT code, 6 runs (99 to 104 atoms): 403 to 565 s each on 16 vCPUs (AMD EPYC)."]}